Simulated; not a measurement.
{"formula": "MgCdS2", "space_group": "P3m1", "property": "electric field gradients and quadrupole couplings", "method": {"name": "r²SCAN", "program": "dft", "known_error": "In our tests on 74 crystals, 83 quadrupole couplings of various elements lay typically 10% from the measured ones, and within 25% four times in five, though small ones can be far off."}, "notes": ["The gradients are for atoms at rest. Vzz is the tensor's principal value of largest size. A coupling is the size of eQVzz/h, for the isotope's tabulated quadrupole moment Q (Stone, IAEA, INDC(NDS)-0833, 2021). A site's number counts its element's sites in the structure's order.", "The remaining notes are on the crystal's structure and ground state.", "The gap in r²SCAN is typically 20 to 30% too narrow, by our tests."], "caution": "The crystal's structure or ground state is in some doubt; see the notes after the results.", "values": {"sites": {"Mg": {"Vzz_1e21_V_per_m2": 1.41, "asymmetry": 0.0, "Vzz_axis": "along c", "isotope": "25Mg", "quadrupole_coupling_size_MHz": 6.81, "highest_NQR_line_MHz": 2.04}, "Cd": {"Vzz_1e21_V_per_m2": -10.1, "asymmetry": 0.0}, "S1": {"Vzz_1e21_V_per_m2": 7.17, "asymmetry": 0.0, "isotope": "33S", "quadrupole_coupling_size_MHz": 12.0, "highest_NQR_line_MHz": 6.02}, "S2": {"Vzz_1e21_V_per_m2": -1.26, "asymmetry": 0.0, "isotope": "33S", "quadrupole_coupling_size_MHz": 2.11, "highest_NQR_line_MHz": 1.06}}}, "structure": {"cell": {"a": 3.899, "c": 6.571}, "sites": [["Mg", "1a", 0, 0, 0], ["Cd", "1b", "1/3", "2/3", 0.4708], ["S", "1b", "1/3", "2/3", 0.8431], ["S", "1c", "2/3", "1/3", 0.2771]], "relaxed_in": "r²SCAN", "starting_structure": "a calculated one from the Alexandria database"}, "ground_state": {"method": "r²SCAN", "program": "dft", "energy_above_hull_meV_per_atom": 86, "magnetic_order": "none"}, "notes_on_the_results": {"notes": ["The remaining notes are on the crystal's structure and ground state.", "Another structure of this formula, one built by analogy in space group P-4m2, lies 68 meV per atom below the crystal."]}, "run_times": {"this_property": ["r²SCAN single point with electric field gradients (4 atoms, 450 k-points): 8 s on 4 vCPUs (Intel Xeon)."]}}